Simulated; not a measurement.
{"series": "ScCl* → Sc* + Cl*, on the clean faces of conductors", "what_changes": "the face", "about": "These values are gathered from the members' own records, and the series may have further members that aren't given here. A pair of members is compared in the methods that have both. The methods disagree on it if two put it in opposite orders, each by more than any stated margin, and it's otherwise too close to tell if one is within that margin. Signs are counted likewise. A percentage is null where the mean size is within the margin. Agreement between methods doesn't show that they're right.", "quantities": [{"quantity": "the reaction's energy, in eV", "methods_and_checks": ["Plane-wave PAW DFT. rev-vdW-DF2 made the structures and vibrations, from starts that learned potentials proposed, and r²SCAN+rVV10, optB88-vdW and RPBE are single points on those structures. optB88-vdW is close kin to rev-vdW-DF2, so their agreement shows little, and RPBE has no dispersion, so it binds large fragments too weakly. A star marks what is adsorbed. Each fragment is alone in its cell on a clean face, where a film that grows is crowded and rough. Energies are electronic, with no zero-point energy unless they say so. Against 9 binding energies of H, O and small molecules on Ru, Rh and Ir, derived from measurements, the mean absolute error was 0.33 eV (29% of the mean size) in rev-vdW-DF2, 0.49 (43%) in r²SCAN+rVV10, 0.33 (29%) in optB88-vdW and 0.29 (25%) in RPBE. In rev-vdW-DF2, all of them were too strong. RPBE's error is mostly that of NH₃ and two alkanes, which it binds too weakly or not at all. In rev-vdW-DF2, 7 differences between them of over 0.2 eV (0.61 on average) were 25% off, and 100% had the right sign. So rev-vdW-DF2 missed our pass mark (0.2 eV and 25%, with differences under 50% off and 85% right in sign). Trends between faces are barely tested. No measured case had a halogen, a precursor or a large ligand, or was on Mo or a compound. In all 26 whole reactions that were checked against tabulated enthalpies (of metal halides, carbonyls and RuO₄), all four methods put the way from the gaseous precursor to the film too far uphill, by a mean 1.6 to 1.9 eV a molecule (47% to 57% of the mean size). Their spread doesn't show this error, and how it's shared among the steps is unknown."], "members": [{"member": "Al₃Sc(111)", "rev-vdW-DF2": 0.99, "r²SCAN+rVV10": 1.09, "optB88-vdW": 1.01, "RPBE": 1.07}, {"member": "ScSi(010)", "rev-vdW-DF2": 0.58, "r²SCAN+rVV10": 0.74, "optB88-vdW": 0.58, "RPBE": 0.58}], "agreement": {"margin": 0.05, "all methods but RPBE": {"on_each_member's_sign": {"agree": 2, "disagree": 0}, "on_each_pair's_order": {"agree": 1, "disagree": 0}}, "all methods": {"on_each_member's_sign": {"agree": 2, "disagree": 0}, "on_each_pair's_order": {"agree": 1, "disagree": 0}}, "r²SCAN+rVV10 against rev-vdW-DF2": {"on_each_member's_sign": {"agree": 2, "disagree": 0}, "on_each_pair's_order": {"agree": 1, "disagree": 0}, "mean_difference": 0.13, "mean_absolute_difference_as_percent_of_the_mean_size": 16.6, "mean_absolute_difference_in_changes_between_members_as_percent_of_their_mean_size": 14.6}, "optB88-vdW against rev-vdW-DF2": {"on_each_member's_sign": {"agree": 2, "disagree": 0}, "on_each_pair's_order": {"agree": 1, "disagree": 0}, "mean_difference": 0.01, "mean_absolute_difference_as_percent_of_the_mean_size": 1.3, "mean_absolute_difference_in_changes_between_members_as_percent_of_their_mean_size": 4.9}, "RPBE against rev-vdW-DF2": {"on_each_member's_sign": {"agree": 2, "disagree": 0}, "on_each_pair's_order": {"agree": 1, "disagree": 0}, "mean_difference": 0.04, "mean_absolute_difference_as_percent_of_the_mean_size": 5.1, "mean_absolute_difference_in_changes_between_members_as_percent_of_their_mean_size": 19.5}}}, {"quantity": "the barrier, as the rise from the reactants to the highest of them, the top and the products, in eV", "methods_and_checks": ["Plane-wave PAW DFT. rev-vdW-DF2 made the structures and vibrations, from starts that learned potentials proposed, and r²SCAN+rVV10, optB88-vdW and RPBE are single points on those structures. optB88-vdW is close kin to rev-vdW-DF2, so their agreement shows little, and RPBE has no dispersion, so it binds large fragments too weakly. A star marks what is adsorbed. Each fragment is alone in its cell on a clean face, where a film that grows is crowded and rough. Energies are electronic, with no zero-point energy unless they say so. Against 15 barriers of small molecules on Ru, Rh, Ir and NiAl, derived from measurements (three are those of functionals that match molecular beams, one of them RPBE), the mean absolute error was 0.41 eV (46% of the mean size) in rev-vdW-DF2, 0.50 (55%) in r²SCAN+rVV10, 0.35 (39%) in optB88-vdW and 0.16 (18%) in RPBE. On average rev-vdW-DF2 put the 7 from the gas 0.56 eV (77%) too low, the 5 splittings on the surface 0.29 eV (31%) too low and the 3 recombinations 0.28 eV (22%) too high. In rev-vdW-DF2, 29 differences between them of over 0.2 eV (0.87 on average) were 58% off, and 86% had the right sign. So rev-vdW-DF2 missed our pass mark (0.2 eV and 25%, with differences under 50% off and 85% right in sign). RPBE met it. Trends between faces are barely tested. No measured case had a halogen, a precursor or a large ligand, or was on Mo or a silicide. In all 26 whole reactions that were checked against tabulated enthalpies (of metal halides, carbonyls and RuO₄), all four methods put the way from the gaseous precursor to the film too far uphill, by a mean 1.6 to 1.9 eV a molecule (47% to 57% of the mean size). Their spread doesn't show this error, and how it's shared among the steps is unknown."], "members": [{"member": "Al₃Sc(111)", "note": "On a rigid slab the saddle has no imaginary mode, so its lowest one is left out of the rates.", "rev-vdW-DF2": 0.99, "r²SCAN+rVV10": 1.1, "optB88-vdW": 1.01, "RPBE": 1.07}, {"member": "ScSi(010)", "rev-vdW-DF2": 0.74, "r²SCAN+rVV10": 0.84, "optB88-vdW": 0.74, "RPBE": 0.75}], "agreement": {"margin": 0.05, "all methods but RPBE": {"on_each_member's_sign": {"agree": 2, "disagree": 0}, "on_each_pair's_order": {"agree": 1, "disagree": 0}}, "all methods": {"on_each_member's_sign": {"agree": 2, "disagree": 0}, "on_each_pair's_order": {"agree": 1, "disagree": 0}}, "r²SCAN+rVV10 against rev-vdW-DF2": {"on_each_member's_sign": {"agree": 2, "disagree": 0}, "on_each_pair's_order": {"agree": 1, "disagree": 0}, "mean_difference": 0.105, "mean_absolute_difference_as_percent_of_the_mean_size": 12.1, "mean_absolute_difference_in_changes_between_members_as_percent_of_their_mean_size": 4.0}, "optB88-vdW against rev-vdW-DF2": {"on_each_member's_sign": {"agree": 2, "disagree": 0}, "on_each_pair's_order": {"agree": 1, "disagree": 0}, "mean_difference": 0.01, "mean_absolute_difference_as_percent_of_the_mean_size": 1.2, "mean_absolute_difference_in_changes_between_members_as_percent_of_their_mean_size": 8.0}, "RPBE against rev-vdW-DF2": {"on_each_member's_sign": {"agree": 2, "disagree": 0}, "on_each_pair's_order": {"agree": 1, "disagree": 0}, "mean_difference": 0.045, "mean_absolute_difference_as_percent_of_the_mean_size": 5.2, "mean_absolute_difference_in_changes_between_members_as_percent_of_their_mean_size": 28.0}}}]}